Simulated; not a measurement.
{"step": "Rh(acac)(CO)2* + O* → Rh(CO)2* + CH3C(O)2CHC(CH3)O*", "covered_by": "O*, 8 in the cell, or 5.1 a nm²", "abbreviations": {"acac": "acetylacetonate, C5H7O2"}, "face": "Rh(111)", "about": "Part of a network of reactions for the thermal atomic layer deposition of Rh on itself. The slab was cut from the crystal at rev-vdW-DF2's lattice (a = 3.811 Å), and is 6.6 Å thick, with its lowest 50% of atoms held. In rev-vdW-DF2's tests of this slab with Cl, CO and an adatom, a finer k-mesh than the energies' moved an energy of adsorption by up to 0.01 eV (0.6%), a wider cell (where the site was the same) by 0.04 eV (2.1%), and more held layers by 0.06 eV (3.0%), where the percentages are of those energies' mean size. The clean slab has no moment in rev-vdW-DF2, but r²SCAN+rVV10 has a magnetic state that is 3 meV an atom lower, which isn't used.", "method": "Plane-wave PAW DFT in our DFT code. rev-vdW-DF2 made the structures and vibrations, from starts that learned potentials proposed, and r²SCAN+rVV10, optB88-vdW and RPBE are single points on those structures. optB88-vdW is close kin to rev-vdW-DF2, so their agreement shows little. RPBE has no dispersion, so it binds large fragments too weakly, to the slab and to each other. A star marks what is adsorbed. Energies are electronic, with no zero-point energy unless they say so. PET-MAD ran with D3 dispersion. The slab is Rh100, with its lowest 50 atoms held, in a cell of 1.57 nm² by 25 Å, with a dipole correction. Its k-mesh is 2×2 shifted for structures and 3×3 for energies, which are extrapolated from a Gaussian smearing of 0.2 eV. Each energy had a search for lower electronic states. rev-vdW-DF2's also tested for a magnet, and the other methods have spin only where it found one. In a bond or a structure the slab's atoms are marked (s) and the layer's (l), and z is from the slab's highest atom under the layer alone. Atoms count as bonded within 1.22 times the sum of their covalent radii plus 0.1 Å, and hollows of different stacking aren't told apart. Wavenumbers are with the slab held still, so by the reduced mass the stretch of a bond to one of its atoms is too low, by up to about half where that atom is much the lighter. The layer is held still too, so the stretch of a heavy atom's bond to one of its light atoms can be several times too low. The layer's copies are spectators, and whatever the equation names is added to them. Every structure has that same count, which stay whole on the slab but are arranged anew, and its energy is taken against the layer alone, as its own search arranged it, which needn't be the lowest way. What is added can squeeze the spectators into the rest of a small cell, which can cost more than on a wide face at this coverage. Only a metal atom that is added, bare or in a complex, may bond to spectators, and not if one of its ligands is their like. Any other bond to one counts as another species, and so as another step. Whether such a layer would form, or last at a process's temperature, isn't tested here. Each reactant and product is at its lowest found, in a cell of its own with the whole layer. But Rh(acac)(CO)2* was sought by landing the free molecule, so a lower form may lie behind a barrier. A path may pass through such a form, and the values still count from the given one.", "the_layer_alone_in_rev-vdW-DF2": {"copies_by_their_bonds": {"O to 3 Rh": 8}}, "search": "The learned potential PET-MAD began 32 scans, tried tops in 48 further arrangements of the spectators, and refined the lowest. DFT tried 1 of its lowest paths, and a lower one may exist. Moves between sites, of the spectators too, are taken to be faster than the step.", "known_errors": ["Against 15 barriers of small molecules on Ru, Rh, Ir and NiAl, derived from measurements (three are those of functionals that match molecular beams, one of them RPBE), the mean absolute error was 0.41 eV (46% of the mean size) in rev-vdW-DF2, 0.50 (55%) in r²SCAN+rVV10, 0.35 (39%) in optB88-vdW and 0.16 (18%) in RPBE. On average rev-vdW-DF2 put the 7 from the gas 0.56 eV (77%) too low, the 5 splittings on the surface 0.29 eV (31%) too low and the 3 recombinations 0.28 eV (22%) too high. In rev-vdW-DF2, 29 differences between them of over 0.2 eV (0.87 on average) were 58% off, and 86% had the right sign. So rev-vdW-DF2 missed our pass mark (0.2 eV and 25%, with differences under 50% off and 85% right in sign). RPBE met it. Trends between faces are barely tested. No measured case had a halogen, a precursor or a large ligand, or was on Mo or a silicide.", "In all 26 whole reactions that were checked against tabulated enthalpies (of metal halides, carbonyls and RuO₄), all four methods put the way from the gaseous precursor to the film too far uphill, by a mean 1.6 to 1.9 eV a molecule (47% to 57% of the mean size). Their spread doesn't show this error, and how it's shared among the steps is unknown.", "That check is of clean faces. Among spectators only two values were checked, water's binding among O on Ru and CO's barrier to burning among O on Rh (with 0.44 of a layer, against the measured 0.5), and the mean absolute error was 0.18 eV (20% of the mean size) in rev-vdW-DF2, 0.33 (37%) in r²SCAN+rVV10, 0.18 (21%) in optB88-vdW and 0.27 (30%) in RPBE. These are too few for a pass.", "A lower arrangement may exist. A fragment that is no step's reactant has seldom had such a start.", "Of 161 random states and tops on covered faces, a search twice as long from another seed found one lower by over 0.1 eV for 29 (18%), by 1.12 eV at most, and only a higher one for 25. It found one for 1 of the 2 that had none.", "In 14 random cases with no spin in the narrower cells, VASP's r²SCAN+rVV10 gave the saddles' heights over their two ends within 0.008 eV of this program's on average (1.0% of their mean size), and 0.04 eV at worst."], "outcome": "The top is a saddle that was converged on DFT's forces, with a negative curvature along its mode. DFT relaxations from its two sides gave the structures before and after it. Those could stop at 0.05 eV/Å, so either may be a shelf and no true minimum. It's the highest point of a path of several stages, not all of which DFT followed.", "top_above_the_reactants_eV": {"covered": {"rev-vdW-DF2": 1.71, "r²SCAN+rVV10": 1.71, "optB88-vdW": 1.74, "RPBE": 1.8, "range": "0.09 eV, 5% of their mean size (0.03 eV without RPBE)"}, "clean": {"r²SCAN+rVV10": 1.78, "RPBE": 1.61}}, "rates": {"about": "By transition-state theory, at kT/h over the highest in free energy of the top and the two sides, with no tunnelling, diffusion or count of equivalent paths. Where two fragments meet, a constant is per site, and is to be multiplied by both coverages. The adsorbate's atoms vibrate harmonically on a rigid slab, with imaginary modes and those under 50 cm⁻¹ raised to that, which understates the entropy of what is loosely bound. They leave out the layer's own vibrations and the entropy of its arrangements. The products apart have no energy here, so no rise to them is counted.", "°C": [200, 300, 400], "forward": {"rev-vdW-DF2_zero_point_change_to_the_top_eV": -0.06, "rev-vdW-DF2_prefactor_over_the_top_at_300_°C_per_s": "1.5e+13", "log10_rate_constant_per_s": {"rev-vdW-DF2": [-4.4, -1.3, 0.9], "r²SCAN+rVV10": [-4.4, -1.3, 0.9], "optB88-vdW": [-4.7, -1.6, 0.7], "RPBE": [-5.4, -2.1, 0.2], "range": [1.0, 0.8, 0.7], "range_without_RPBE": [0.3, 0.3, 0.2]}}}, "in_rev-vdW-DF2": {"apart": {"Rh(acac)(CO)2*": "Rh to 3 Rh; C to 1 Rh (×3)", "O*": "O to 3 Rh"}, "along_the_path": {"before": {"eV_against_the_top_on_the_structures_mesh": -0.54, "parting_Rh1–O15_Å": 2.24, "forming_C10–O20_Å": 2.72, "bonded": "Rh to 3 Rh; O to 1 Rh; C to 1 Rh (×2); O to 3 Rh"}, "top": {"eV_against_the_top_on_the_structures_mesh": 0.0, "parting_Rh1–O15_Å": 2.08, "forming_C10–O20_Å": 1.71, "bonded": "Rh to 3 Rh; C to 1 Rh (×3); O to 1 Rh; O to 3 Rh"}, "after": {"eV_against_the_top_on_the_structures_mesh": -0.04, "parting_Rh1–O15_Å": 2.03, "forming_C10–O20_Å": 1.5, "bonded": "Rh to 3 Rh; C to 1 Rh (×3); O to 1 Rh; O to 3 Rh"}}, "at_the_top": {"bonds_to_the_slab_Å": {"Rh1–Rh(s)": [2.61, 2.67, 2.71], "C6–Rh(s)": [2.47], "O7–Rh(s)": [2.06], "C8–Rh(s)": [2.2], "C16–Rh(s)": [1.98], "O20–Rh(s)": [2.02, 2.07, 2.2]}, "own_bonds_Å": {"C2–C6": 1.51, "C6–O7": 1.3, "C6–C8": 1.44, "C8–C10": 1.54, "C10–C11": 1.52, "Rh1–O15": 2.08, "C10–O15": 1.31, "Rh1–C16": 2.0, "C16–O17": 1.17, "Rh1–C18": 1.86, "C18–O19": 1.15, "C10–O20": 1.71}, "bader_charge_e": -0.78, "bader_charges_e": {"Rh1": 0.57, "C2": -0.0, "C6": 0.69, "O7": -1.03, "C8": -0.11, "C10": 0.91, "C11": 0.03, "O15": -1.05, "C16": 0.88, "O17": -1.07, "C18": 1.01, "O19": -1.08, "O20": -0.81}, "work_function_eV": {"the_layer_alone": 6.08, "with_it": 5.68}, "wavenumbers_cm-1": "326i 44 51 66 72 78 92 94 110 145 168 192 193 213 228 237 264 302 308 360 383 389 398 401 425 435 464 468 486 507 543 609 620 782 877 896 950 967 981 996 1105 1153 1243 1318 1337 1344 1376 1389 1410 1418 1422 1836 2008 2862 2938 2943 3012 3016 3043 3044", "to_the_nearest_spectators_Å": ["H4–O(l) 2.66", "H13–O(l) 2.88", "H5–O(l) 2.92"]}}, "notes": ["Some of the clean face's values are from a cell of another width."], "doubts": ["Some of these results are doubtful; see the notes after them."], "notes_on_the_results": {"doubts": ["Past the top the new bond has formed, but the products are still joined. DFT didn't follow the rest of the way, so the barrier may be too low.", "On the clean face, past the top the new bond has formed, but the products are still joined. DFT didn't follow the rest of the way, so the barrier may be too low."]}, "run_times": ["a search for a fragment's layers with the learned potential PET-MAD (133 atoms): 1,316 s on 16 vCPUs (AMD EPYC).", "anneals by molecular dynamics, and relaxations with a learned potential, and not DFT (108 atoms): 112 s on one shared H100.", "relaxations with a learned potential, and not DFT (108 atoms): 1 s on one shared H100.", "rev-vdW-DF2 relaxation of a slab in our DFT code, 4 runs (108 atoms): 73 to 109 s each on 16 vCPUs (AMD EPYC).", "rev-vdW-DF2 single point on a slab in our DFT code, with a search for lower electronic states, 3 runs (108 atoms): 47 to 1,023 s each on 16 vCPUs (AMD EPYC).", "a search for a fragment's poses with the learned potential PET-MAD (119 atoms): 940 s on 16 vCPUs (AMD EPYC).", "a search for a step's saddles with the learned potential PET-MAD, 2 runs (120 to 128 atoms): 3,891 to 5,358 s each on 16 vCPUs (AMD EPYC, Intel Xeon).", "a search for a fragment's poses among spectators with the learned potential PET-MAD (127 atoms): 1,226 s on 16 vCPUs (AMD EPYC).", "rev-vdW-DF2 search for a saddle and its ends in our DFT code, with the learned potential PET-MAD choosing the steps (128 atoms): 2,496 s on 16 vCPUs (AMD EPYC).", "r²SCAN+rVV10 single point on a slab in our DFT code, with a search for lower electronic states, 2 runs (108 to 128 atoms): 278 to 589 s each on 16 vCPUs (AMD EPYC).", "optB88-vdW single point on a slab in our DFT code, with a search for lower electronic states, 2 runs (108 to 128 atoms): 90 to 177 s each on 16 vCPUs (AMD EPYC).", "RPBE single point on a slab in our DFT code, with a search for lower electronic states, 2 runs (108 to 128 atoms): 76 to 144 s each on 16 vCPUs (AMD EPYC).", "a run of our DFT code that needed more memory (128 atoms): 1,368 s on 16 vCPUs (AMD EPYC).", "rev-vdW-DF2 single point on a slab in our DFT code, with a search for lower electronic states (128 atoms): 644 s on 32 vCPUs (AMD EPYC).", "rev-vdW-DF2 force constants of an adsorbate by finite differences in our DFT code, 4 runs (128 atoms): 1,468 to 2,018 s each on 16 vCPUs (AMD EPYC)."]}